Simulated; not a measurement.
{"title": "First ligand exchange, on hydroxylated β-Ga₂O₃(010), with 5.8 terminal OH and 5.8 bridging OH per nm²: Ga(tBu)₃ binds at O–H and loses tBu as isobutane", "sort": "first ligand exchange", "process": "Steps of this sort occur in a precursor's half-cycle of atomic layer deposition. These molecules and this surface are one of many combinations that were calculated for comparison, and need not be a working process.", "equation": "O–H* + Ga(tBu)₃ → O–Ga(tBu)₂* + isobutane", "notation": "A star marks what is bound to the surface. tBu is tert-butyl.", "surface": "hydroxylated β-Ga₂O₃(010), with 5.8 terminal OH and 5.8 bridging OH per nm²", "molecules": ["Ga(tBu)₃, tris(tert-butyl)gallium", "isobutane"], "series": [{"series": "on several surfaces: Ga(tBu)₃ binds at X–H and loses tBu as isobutane", "what_changes": "the surface", "here": "hydroxylated β-Ga₂O₃(010), with 5.8 terminal OH and 5.8 bridging OH per nm²"}, {"series": "on hydroxylated β-Ga₂O₃(010), with 5.8 terminal OH and 5.8 bridging OH per nm²: GaL₃ binds at O–H and loses L as HL", "what_changes": "the ligand L", "here": "tBu"}], "method": {"slab": "The slab was cut from the bulk crystal, with 6 planes, of which the lowest 2 are held. Water was split on it, at places that were sought with the learned potential PET-MAD and ranked in r²SCAN+rVV10. Its back has the same ending, which is held too. The cell has r²SCAN+rVV10's own lattice constants. For this record DFT relaxed all but the 64 held atoms of the slab's 168 (Ga₄₈H₃₂O₈₈), in a periodic cell of 11.59 by 12.21 Å at 104° (1.37 nm²) that is 30 Å high.", "dft": "Plane-wave PAW DFT in our DFT code, with a cutoff of 540 eV (around which the plane waves fade out), the Γ point alone, Gaussian smearing of 0.01 eV and a dipole correction. Each gas is one molecule in a box, at the same cutoff. Structures were converged on r²SCAN+rVV10's own forces, to 0.03 eV/Å unless a doubt says otherwise, by our optimiser, in which a learned potential only chooses the next point. Each energy is then a single point with a search for lower electronic states, magnetic ones included. The values in HSE06-D3(BJ), rev-vdW-DF2, RPBE and ωB97M-V are such single points on r²SCAN+rVV10's structures, and not those methods' own minima or saddles. RPBE has no dispersion term, so can put a state that dispersion binds, as it does a large adsorbed molecule, far too high. The values on a finer k-mesh are single points on the same structures. VASP 6.6.1 repeated r²SCAN+rVV10's single points, with its own PAW datasets and a cutoff of 600 eV.", "search": "Paths were searched with the potential PET-MAD (PET-MAD-S 1.6, learned from r²SCAN without spin), with D3(BJ) added. From 32 choices of reacting atoms it relaxed 298 poses with the bonds half made, tried to climb from 36 of them to saddles, and drove the bonds from 20 other starts, and found 49 paths, repeats included. The choices were of these sorts: at an OH bonded to one Ga, with that group's own hydrogen; at an OH bonded to one Ga, with the proton of a neighbour, an OH bonded to one Ga; at an OH bonded to one Ga, with the proton of a neighbour, an OH bonded to two Ga; at an OH bonded to two Ga, with that group's own hydrogen, from a start that also touches an OH bonded to one Ga; at an OH bonded to one Ga, with that group's own hydrogen, from a start that also touches an OH bonded to two Ga. A second learned potential made 182 further searches for saddles and relaxed 200 poses of the adsorbed gas. 8 of the lowest paths were then tried in DFT. The record gives one that runs downhill from the gas if there is one, and otherwise the lowest, preferring those without side reactions. Each saddle has a negative curvature in DFT, and was followed down on both sides. A lower path, or another reaction altogether, may exist. Any barrier between the gas and the path's start wasn't searched for in DFT.", "zero_point_terms": "They are harmonic, from the vibrations of 19 atoms at and around the reacting bonds, with all the others held. Each is for r²SCAN+rVV10's own states, and needn't suit a method whose value is between others. None is given for a value whose free molecule isn't wholly among those atoms.", "warnings": "The optimiser's points go through the program's interface for dynamics, which can warn of a trajectory's energy whenever the search jumps to an unrelated structure. A real change of electronic state at a given structure shows against its single point, and is then listed as a doubt."}, "known_errors": ["This sort of step missed our check against measurements. Against 4 measured apparent activation energies, of silanes with silica's OH and of water with Al–CH₃, with zero-point terms added, r²SCAN+rVV10 was off by 0.27 eV on average (31% of their mean size), and too low in 2. On the same structures the error was 0.26 eV (30%) in HSE06-D3(BJ), 0.28 eV (33%) in rev-vdW-DF2, 0.48 eV (56%) in RPBE. Of 5 differences over 0.3 eV between those cases, r²SCAN+rVV10 had the right sign in 3, and was off by 0.45 eV (55%) on average. One reference was measured in supercritical CO₂, and one is our slope through two measured rates. No barrier of a metal precursor, or on a nitride, was checked. As a rough test of energies, one molecule's ligand exchanges in r²SCAN+rVV10 released this share of a whole cycle's measured heat, which includes the film's condensation: 72% for Al₂O₃.", "In 97 random steps of this kind, searched with one potential, a second search with twice the tries found a path more than 0.1 eV lower, or one with no barrier, in 16, where barriers averaged 0.9 eV. Three slower ones hadn't ended, and neither search can find a mechanism that wasn't among its routes.", "On our structures, mostly of non-metals, VASP's single points repeated 133 of r²SCAN+rVV10's barriers to 0.008 eV on average (1% of their mean size), and 159 reaction energies to 0.012 eV (1%). A finer k-mesh moved such values by under 0.01 eV on average (under 1%), and by 0.17 eV at most.", "Energies are electronic ones, extrapolated to no smearing, with no zero-point, thermal or entropy terms and no spin–orbit coupling. They hold for this slab and coverage, and the slab's size wasn't varied for this case."], "doubts": ["Some of these results are doubtful; see the notes after them."], "reacting_bonds": {"site_and_mechanism": "at an OH bonded to one Ga, with that group's own hydrogen", "bonds_to_form": ["H168–C171", "Ga169–O154"], "bonds_to_break": ["O154–H168", "Ga169–C171"]}, "outcome": "One saddle was found on the path.", "values": [{"quantity": "barrier", "definition": "The energy of the saddle less that of the path's start.", "eV": {"r²SCAN+rVV10": 0.98, "HSE06-D3(BJ)": 1.05, "rev-vdW-DF2": 0.93, "RPBE": 1.08, "ωB97M-V": 1.15, "r²SCAN+rVV10 on a finer k-mesh": 0.98, "r²SCAN+rVV10 in VASP": 0.98}, "agreement": "The slab's 4 methods with dispersion span 0.22 eV, or 22% of r²SCAN+rVV10's value.", "zero_point_term_to_add_eV": {"r²SCAN+rVV10": -0.13}}, {"quantity": "saddle's energy from the gas", "definition": "The energy of the saddle less that of the reactants apart. It's negative where the saddle lies below the gas's level.", "eV": {"r²SCAN+rVV10": -0.22, "HSE06-D3(BJ)": -0.08, "rev-vdW-DF2": 0.02, "RPBE": 2.01, "ωB97M-V": -0.11, "r²SCAN+rVV10 on a finer k-mesh": -0.24, "r²SCAN+rVV10 in VASP": -0.26}, "agreement": "The slab's 4 methods with dispersion lie on both sides of zero, and span 0.24 eV, or 109% of r²SCAN+rVV10's value. RPBE, without dispersion, has the opposite sign to r²SCAN+rVV10."}, {"quantity": "reverse barrier", "definition": "The energy of the saddle less that of the path's end.", "eV": {"r²SCAN+rVV10": 2.35, "HSE06-D3(BJ)": 2.39, "rev-vdW-DF2": 2.27, "RPBE": 2.6, "ωB97M-V": 2.44, "r²SCAN+rVV10 on a finer k-mesh": 2.34, "r²SCAN+rVV10 in VASP": 2.32}, "agreement": "The slab's 4 methods with dispersion span 0.17 eV, or 7% of r²SCAN+rVV10's value.", "zero_point_term_to_add_eV": {"r²SCAN+rVV10": -0.15}}, {"quantity": "largest rise", "definition": "Each method's own largest rise from one state to a later one, between the reactants and the products, among the states that it calculated. In r²SCAN+rVV10 it's from the path's start to the saddle.", "eV": {"r²SCAN+rVV10": 0.98, "HSE06-D3(BJ)": 1.05, "rev-vdW-DF2": 0.93, "RPBE": 2.01, "ωB97M-V": 1.15, "r²SCAN+rVV10 on a finer k-mesh": 0.98, "r²SCAN+rVV10 in VASP": 0.98}, "agreement": "The slab's 4 methods with dispersion span 0.22 eV, or 22% of r²SCAN+rVV10's value.", "zero_point_term_to_add_eV": {"r²SCAN+rVV10": -0.13}}, {"quantity": "adsorption energy", "definition": "The energy of the path's start less that of the reactants apart. It's negative where the gas binds, before it reacts. Only places near the reacting sites were searched.", "eV": {"r²SCAN+rVV10": -1.2, "HSE06-D3(BJ)": -1.12, "rev-vdW-DF2": -0.91, "RPBE": 0.93, "ωB97M-V": -1.26, "r²SCAN+rVV10 on a finer k-mesh": -1.22, "r²SCAN+rVV10 in VASP": -1.24}, "agreement": "The slab's 4 methods with dispersion agree on the sign, and span 0.35 eV, or 29% of r²SCAN+rVV10's value. RPBE, without dispersion, has the opposite sign to r²SCAN+rVV10."}, {"quantity": "reaction energy", "definition": "The energy of the products apart less that of the reactants apart. It's negative where the step releases energy. The surface after was relaxed from this path's end, and may not be in its lowest form.", "eV": {"r²SCAN+rVV10": -2.23, "HSE06-D3(BJ)": -2.13, "rev-vdW-DF2": -1.96, "RPBE": -0.93, "ωB97M-V": -2.18, "r²SCAN+rVV10 on a finer k-mesh": -2.24, "r²SCAN+rVV10 in VASP": -2.23}, "agreement": "The slab's 4 methods with dispersion agree on the sign, and span 0.27 eV, or 12% of r²SCAN+rVV10's value. RPBE, without dispersion, has the same sign as r²SCAN+rVV10."}, {"quantity": "reaction energy to the lowest product found", "definition": "The same equation's energy, to the lowest product of a separate search over sites and conformers, which a learned potential proposed and DFT relaxed. No path to that product was calculated. This case's series take this value. Its route or site, before it relaxed: at an OH bonded to one Ga, with the proton of a neighbour, an OH bonded to one Ga. In it O158 is bonded to Ga142 and Ga169; O160 is bonded to H165, Ga144 and Ga169; Ga169 is bonded to O158, C197, C171 and O160.", "eV": {"r²SCAN+rVV10": -2.47, "HSE06-D3(BJ)": -2.42, "rev-vdW-DF2": -2.16, "RPBE": -1.3, "ωB97M-V": -2.44, "r²SCAN+rVV10 on a finer k-mesh": -2.48, "r²SCAN+rVV10 in VASP": -2.46}, "agreement": "The slab's 4 methods with dispersion agree on the sign, and span 0.31 eV, or 13% of r²SCAN+rVV10's value. RPBE, without dispersion, has the same sign as r²SCAN+rVV10."}, {"quantity": "reaction energy before anything leaves", "definition": "The energy of the path's end less that of the reactants apart.", "eV": {"r²SCAN+rVV10": -2.57, "HSE06-D3(BJ)": -2.47, "rev-vdW-DF2": -2.24, "RPBE": -0.59, "ωB97M-V": -2.55, "r²SCAN+rVV10 on a finer k-mesh": -2.58, "r²SCAN+rVV10 in VASP": -2.58}, "agreement": "The slab's 4 methods with dispersion agree on the sign, and span 0.33 eV, or 13% of r²SCAN+rVV10's value. RPBE, without dispersion, has the same sign as r²SCAN+rVV10."}, {"quantity": "desorption energy of what leaves", "definition": "The energy of the products apart less that of the path's end. It includes the surface's relaxation afterwards, and no barrier to it was searched for.", "eV": {"r²SCAN+rVV10": 0.34, "HSE06-D3(BJ)": 0.34, "rev-vdW-DF2": 0.29, "RPBE": -0.34, "ωB97M-V": 0.37, "r²SCAN+rVV10 on a finer k-mesh": 0.34, "r²SCAN+rVV10 in VASP": 0.35}, "agreement": "The slab's 4 methods with dispersion agree on the sign, and span 0.08 eV, or 24% of r²SCAN+rVV10's value. RPBE, without dispersion, has the opposite sign to r²SCAN+rVV10.", "zero_point_term_to_add_eV": {"r²SCAN+rVV10": -0.04}}], "rate_constants": {"about": "log₁₀ of rates in s⁻¹ over one saddle at one site, by harmonic transition-state theory. Each takes its method's energies, and r²SCAN+rVV10's quantum vibrations of the atoms that the zero-point terms cover, with those under 50 cm⁻¹ raised to that. The spread is that of the methods with dispersion. It isn't the whole error, since tunnelling, other paths, anharmonic motion and the other atoms' entropy are left out. None is given where a barrier is too low for the theory, or from a molecule that the method binds by under 3kT. They haven't been checked against measurements, and aren't rates of growth or etching.", "tables": [{"of": "From the path's start over the saddle. The molecule can desorb instead, so this doesn't rank gases by how readily they react.", "rates": [{"celsius": 100, "log10_per_second": {"r²SCAN+rVV10": 1.3, "HSE06-D3(BJ)": 0.4, "rev-vdW-DF2": 2.0, "RPBE": null, "ωB97M-V": -1.0}, "spread_in_decades": 3.0}, {"celsius": 200, "log10_per_second": {"r²SCAN+rVV10": 3.8, "HSE06-D3(BJ)": 3.1, "rev-vdW-DF2": 4.3, "RPBE": null, "ωB97M-V": 2.0}, "spread_in_decades": 2.3}, {"celsius": 300, "log10_per_second": {"r²SCAN+rVV10": 5.4, "HSE06-D3(BJ)": 4.8, "rev-vdW-DF2": 5.8, "RPBE": null, "ωB97M-V": 3.9}, "spread_in_decades": 1.9}, {"celsius": 400, "log10_per_second": {"r²SCAN+rVV10": 6.6, "HSE06-D3(BJ)": 6.1, "rev-vdW-DF2": 6.9, "RPBE": null, "ωB97M-V": 5.3}, "spread_in_decades": 1.6}]}, {"of": "Backwards from the path's end over the saddle. The molecule can desorb instead, so this doesn't rank gases by how readily they react.", "rates": [{"celsius": 100, "log10_per_second": {"r²SCAN+rVV10": -17.7, "HSE06-D3(BJ)": -18.4, "rev-vdW-DF2": -16.7, "RPBE": null, "ωB97M-V": -19.0}, "spread_in_decades": 2.3}, {"celsius": 200, "log10_per_second": {"r²SCAN+rVV10": -11.4, "HSE06-D3(BJ)": -11.9, "rev-vdW-DF2": -10.6, "RPBE": null, "ωB97M-V": -12.4}, "spread_in_decades": 1.8}, {"celsius": 300, "log10_per_second": {"r²SCAN+rVV10": -7.3, "HSE06-D3(BJ)": -7.7, "rev-vdW-DF2": -6.6, "RPBE": null, "ωB97M-V": -8.1}, "spread_in_decades": 1.5}, {"celsius": 400, "log10_per_second": {"r²SCAN+rVV10": -4.4, "HSE06-D3(BJ)": -4.7, "rev-vdW-DF2": -3.8, "RPBE": null, "ωB97M-V": -5.1}, "spread_in_decades": 1.3}]}]}, "states": {"about": "All of these are r²SCAN+rVV10's, unless a key names another method. An atom's number is its place in the cell, and a bonded neighbour is any atom within about 1.3 times the sum of the covalent radii, which at a saddle can be a mere contact. Energies count from the surface before the step, with any arriving gas far away. An imaginary wavenumber is from DFT's curvature along a direction that the optimiser's model gave, so its size is a lower limit. Stiff vibrations are the harmonic ones above 1300 cm⁻¹, of the atoms around the reacting bonds alone. A slab's gap and edges are those of the whole thin slab at its k-points, surface states and underside included, so they aren't the material's own. Where a molecule has no bound empty level, its LUMO is a state of its box. The dipole is the whole cell's, and is positive where its positive end is on top.", "in_order": [{"state": "the surface before the step", "is": "a minimum", "lengths_Å": {"O154–H168": 0.96}, "stiff_vibrations_per_cm": [3849], "bonded_neighbours_Å": {"O154": "H168 0.96, Ga126 1.89", "H168": "O154 0.96"}, "bader_charges_e": {"O154": -1.26, "H168": 0.58}, "gap_eV": {"r²SCAN+rVV10": 3.46, "HSE06-D3(BJ)": 4.69}, "band_edges_from_the_vacuum_eV": {"r²SCAN+rVV10": {"highest_filled": -6.92, "lowest_empty": -3.46}, "HSE06-D3(BJ)": {"highest_filled": -7.78, "lowest_empty": -3.09}}, "dipole_e_Å": -0.04}, {"state": "the arriving gas", "is": "a molecule of GaC₁₂H₂₇", "lengths_Å": {"Ga169–C171": 2.02}, "bonded_neighbours_Å": {"Ga169": "C171 2.02, C197 2.02, C184 2.02", "C171": "C173 1.53, C172 1.53, C170 1.53, Ga169 2.02"}, "bader_charges_e": {"Ga169": 1.21, "C171": -0.27}, "homo_lumo_gap_eV": {"r²SCAN+rVV10": 4.0, "HSE06-D3(BJ)": 4.75}}, {"state": "the path's start", "is": "a minimum", "energy_eV": -1.2, "lengths_Å": {"H168–C171": 2.89, "Ga169–O154": 2.31, "O154–H168": 0.97, "Ga169–C171": 2.05}, "bonded_neighbours_Å": {"O154": "H168 0.97, Ga126 1.92, Ga169 2.31", "H168": "O154 0.97", "Ga169": "C184 2.04, C171 2.05, C197 2.05, O154 2.31", "C171": "C172 1.53, C173 1.53, C170 1.53, Ga169 2.05"}, "bader_charges_e": {"O154": -1.25, "H168": 0.57, "Ga169": 1.28, "C171": -0.26, "sum over the atoms from the gas": -0.03}, "gap_eV": {"r²SCAN+rVV10": 1.26, "HSE06-D3(BJ)": 2.11}, "dipole_e_Å": -0.48}, {"state": "the saddle", "is": "a saddle", "energy_eV": -0.22, "lengths_Å": {"H168–C171": 1.45, "Ga169–O154": 2.11, "O154–H168": 1.21, "Ga169–C171": 2.4}, "angles_deg": {"O154–H168–C171": 175, "Ga169–C171–H168": 51, "H168–O154–Ga169": 61, "C171–Ga169–O154": 72}, "imaginary_wavenumber_per_cm": 1243, "bonded_neighbours_Å": {"O154": "H168 1.21, Ga126 1.86, Ga169 2.11", "H168": "O154 1.21, Ga169 1.85", "Ga169": "H168 1.85, C184 2.03, C197 2.04, C171 2.40, O154 2.11", "C171": "C173 1.53, C172 1.53, C170 1.53, Ga169 2.40"}, "bader_charges_e": {"O154": -1.28, "H168": 0.43, "Ga169": 1.34, "C171": -0.3}, "gap_eV": {"r²SCAN+rVV10": 1.78, "HSE06-D3(BJ)": 2.65}, "dipole_e_Å": -0.12}, {"state": "the path's end", "is": "a minimum", "energy_eV": -2.57, "lengths_Å": {"H168–C171": 1.1, "Ga169–O154": 1.89, "O154–H168": 3.48, "Ga169–C171": 4.2}, "bonded_neighbours_Å": {"O154": "Ga126 1.84, Ga169 1.89", "H168": "C171 1.10", "Ga169": "O154 1.89, O156 2.16, C184 2.01, C197 2.01", "C171": "H168 1.10, C170 1.52, C172 1.52, C173 1.52"}, "bader_charges_e": {"O154": -1.3, "H168": -0.05, "Ga169": 1.45, "C171": 0.1}, "gap_eV": {"r²SCAN+rVV10": 2.17, "HSE06-D3(BJ)": 3.04}, "dipole_e_Å": -0.04, "other_bonds_since_the_reactants": "O156–Ga169 formed"}, {"state": "the surface after the step", "is": "a minimum", "lengths_Å": {"Ga169–O154": 1.88}, "bonded_neighbours_Å": {"O154": "Ga126 1.84, Ga169 1.88", "Ga169": "O154 1.88, O156 2.17, C184 2.01, C197 2.01"}, "bader_charges_e": {"O154": -1.31, "Ga169": 1.45}, "gap_eV": {"r²SCAN+rVV10": 2.19, "HSE06-D3(BJ)": 3.06}, "band_edges_from_the_vacuum_eV": {"r²SCAN+rVV10": {"highest_filled": -5.62, "lowest_empty": -3.43}, "HSE06-D3(BJ)": {"highest_filled": -6.14, "lowest_empty": -3.08}}, "dipole_e_Å": -0.03, "other_bonds_since_the_reactants": "O156–Ga169 formed"}, {"state": "the leaving gas", "is": "a molecule of C₄H₁₀", "lengths_Å": {"H168–C171": 1.1}, "bonded_neighbours_Å": {"H168": "C171 1.10", "C171": "H168 1.10, C173 1.53, C170 1.53, C172 1.53"}, "bader_charges_e": {"H168": -0.04, "C171": 0.11}, "homo_lumo_gap_eV": {"r²SCAN+rVV10": 7.76, "HSE06-D3(BJ)": 8.13}}]}, "structures": {"about": "Positions in Å of the reacting groups and the atoms that hold them, with the vacuum along +z. The slab is periodic in its plane, so two bonded atoms may be printed a cell apart. The minima and saddles are r²SCAN+rVV10's.", "the path's start": "Ga126 8.99 4.03 15.58; O154 10.09 4.27 17.13; O156 10.20 7.54 16.94; H168 10.67 3.50 17.23; Ga169 9.87 4.76 19.38; C170 9.97 2.64 21.47; C171 9.99 2.80 19.94; C172 8.82 1.98 19.40; C173 11.30 2.18 19.44; H174 9.07 3.06 21.92; H175 9.98 1.57 21.73; H176 10.83 3.10 21.95; H177 8.68 2.08 18.32; H178 8.98 0.91 19.60; H179 7.88 2.25 19.88; H180 11.37 1.13 19.75; H181 12.18 2.70 19.82; H182 11.37 2.17 18.35; C183 7.88 7.05 19.01; C184 8.01 5.59 19.45; C185 7.63 5.52 20.93; C186 6.98 4.80 18.65; H187 7.96 7.15 17.92; H188 6.89 7.43 19.28; H189 8.62 7.71 19.47; H190 7.60 4.49 21.30; H191 8.32 6.08 21.57; H192 6.63 5.95 21.09; H193 6.00 5.29 18.72; H194 7.23 4.78 17.58; H195 6.87 3.77 18.99; C196 12.08 5.31 21.20; C197 11.55 5.84 19.86; C198 11.27 7.33 20.06; C199 12.66 5.69 18.82; H200 12.43 4.28 21.14; H201 11.34 5.37 22.00; H202 12.94 5.92 21.51; H203 10.93 7.80 19.14; H204 12.19 7.84 20.38; H205 10.52 7.50 20.84; H206 13.59 6.13 19.19; H207 12.41 6.21 17.89; H208 12.87 4.64 18.57", "the saddle": "Ga126 9.00 4.05 15.63; O154 9.91 4.40 17.22; O156 10.21 7.51 16.96; H168 9.75 3.80 18.26; Ga169 9.78 5.49 19.01; C170 9.26 3.42 21.02; C171 9.62 3.16 19.55; C172 8.53 2.22 19.02; C173 10.97 2.43 19.50; H174 8.24 3.78 21.12; H175 9.31 2.47 21.57; H176 9.92 4.12 21.53; H177 8.66 1.97 17.97; H178 8.54 1.28 19.58; H179 7.54 2.66 19.12; H180 10.90 1.46 20.01; H181 11.77 3.00 19.98; H182 11.28 2.23 18.47; C183 7.74 7.65 18.58; C184 7.97 6.35 19.35; C185 7.89 6.70 20.84; C186 6.84 5.39 18.99; H187 7.71 7.50 17.50; H188 6.76 8.07 18.87; H189 8.49 8.41 18.81; H190 8.01 5.83 21.49; H191 8.64 7.44 21.13; H192 6.91 7.14 21.07; H193 5.87 5.91 19.05; H194 6.94 5.01 17.96; H195 6.80 4.53 19.66; C196 11.86 5.68 21.12; C197 11.57 6.17 19.69; C198 11.56 7.70 19.75; C199 12.73 5.72 18.79; H200 11.97 4.60 21.19; H201 11.08 5.99 21.82; H202 12.80 6.13 21.46; H203 11.46 8.15 18.77; H204 12.50 8.05 20.19; H205 10.75 8.08 20.38; H206 13.68 6.04 19.22; H207 12.66 6.17 17.79; H208 12.76 4.63 18.66", "the path's end": "Ga126 9.06 4.05 15.60; O154 10.20 4.46 16.99; O156 10.25 7.45 17.07; H168 10.06 3.22 20.24; Ga169 10.20 5.73 18.39; C170 9.87 2.32 22.17; C171 9.98 2.20 20.66; C172 8.75 1.55 20.06; C173 11.25 1.45 20.27; H174 8.98 2.88 22.46; H175 9.79 1.32 22.62; H176 10.74 2.81 22.61; H177 8.77 1.57 18.97; H178 8.68 0.50 20.37; H179 7.83 2.05 20.39; H180 11.21 0.42 20.64; H181 12.14 1.92 20.68; H182 11.35 1.40 19.18; C183 7.75 7.33 18.80; C184 8.36 5.98 19.18; C185 8.44 5.89 20.70; C186 7.45 4.87 18.65; H187 7.62 7.44 17.72; H188 6.75 7.43 19.25; H189 8.34 8.18 19.17; H190 8.85 4.94 21.04; H191 9.04 6.69 21.13; H192 7.43 5.98 21.13; H193 6.46 4.94 19.13; H194 7.29 4.95 17.58; H195 7.85 3.87 18.86; C196 12.02 5.66 20.66; C197 12.07 5.74 19.13; C198 12.82 7.01 18.73; C199 12.83 4.52 18.60; H200 11.51 4.76 21.02; H201 11.53 6.53 21.10; H202 13.04 5.63 21.07; H203 12.96 7.07 17.65; H204 13.82 7.01 19.18; H205 12.31 7.92 19.06; H206 13.85 4.51 19.02; H207 12.91 4.57 17.51; H208 12.35 3.58 18.86"}, "notes_on_the_results": {"doubts": ["Another proposed path, which might be lower, came to nothing in DFT. It reacted in another way first."]}, "run_times": ["search for the step's paths with the learned potential PET-MAD and D3(BJ) (208 atoms): 18,459 s on 16 vCPUs (AMD EPYC).", "first guesses at the step's saddles with the learned potential PET-MAD and D3(BJ) (208 atoms): 1,120 s on 16 vCPUs (AMD EPYC).", "searches for saddles and their ends with a learned potential, and not DFT, 3 runs (208 atoms): 31 to 228 s each on one shared H100.", "relaxations with a learned potential, and not DFT, 2 runs (194 to 208 atoms): 53 to 64 s each on one shared H100.", "checks of the proposed structures with the learned potential PET-MAD and D3(BJ), 2 runs (208 atoms): 66 to 660 s each on 8 vCPUs (AMD EPYC, Intel Xeon).", "r²SCAN+rVV10 relaxation in our DFT code, with the learned potential PET-MAD choosing the steps, 10 runs (168 to 208 atoms): 45 to 243 s each on 16 vCPUs (AMD EPYC, Intel Xeon).", "r²SCAN+rVV10 single point in our DFT code, with a search for lower electronic states, 15 runs (168 to 208 atoms): 86 to 358 s each on 16 vCPUs (AMD EPYC, AMD EPYC 9755, Intel Xeon, Intel Xeon 6975P-C, Intel Xeon Platinum 8488C).", "r²SCAN+rVV10 relaxation of a molecule in our DFT code, with the learned potential PET-MAD choosing the steps (40 atoms): 26 s on 16 vCPUs (AMD EPYC).", "r²SCAN+rVV10 single point of a molecule in our DFT code, with a search for lower electronic states, 2 runs (40 atoms): 43 to 59 s each on 16 vCPUs (AMD EPYC, Intel Xeon 6975P-C).", "r²SCAN+rVV10 search for saddles and their ends in our DFT code, with the learned potential PET-MAD choosing the steps (208 atoms): 5,605 s on 16 vCPUs (AMD EPYC).", "search for the lowest product with the learned potential PET-MAD and D3(BJ) (208 atoms): 1,488 s on 16 vCPUs (AMD EPYC).", "r²SCAN+rVV10 relaxation of a molecule in our DFT code, with the learned potential PET-MAD choosing the steps, 2 runs (14 atoms): 73 to 74 s each on 8 vCPUs (Intel Xeon).", "r²SCAN+rVV10 single point of a molecule in our DFT code, with a search for lower electronic states, 3 runs (14 atoms): 73 to 89 s each on 8 vCPUs (Intel Xeon).", "rev-vdW-DF2 single point in our DFT code, with a search for lower electronic states, 2 runs (168 to 194 atoms): 69 to 112 s each on 16 vCPUs (AMD EPYC, Intel Xeon).", "RPBE single point in our DFT code, with a search for lower electronic states, 2 runs (168 to 194 atoms): 55 to 95 s each on 16 vCPUs (AMD EPYC, Intel Xeon).", "HSE06-D3(BJ) single point in our DFT code, with a search for lower electronic states (194 atoms): 24 s on one H100.", "ωB97M-V single point in our DFT code, with a search for lower electronic states (194 atoms): 48 s on one H100.", "rev-vdW-DF2 single point of a molecule in our DFT code, with a search for lower electronic states (40 atoms): 36 s on 16 vCPUs (AMD EPYC).", "RPBE single point of a molecule in our DFT code, with a search for lower electronic states (40 atoms): 23 s on 16 vCPUs (Intel Xeon).", "HSE06-D3(BJ) single point of a molecule in our DFT code, with a search for lower electronic states (40 atoms): 15 s on one H100.", "ωB97M-V single point of a molecule in our DFT code, with a search for lower electronic states (40 atoms): 23 s on one H100.", "rev-vdW-DF2 single point of a molecule in our DFT code, with a search for lower electronic states (14 atoms): 29 s on 8 vCPUs (AMD EPYC).", "RPBE single point of a molecule in our DFT code, with a search for lower electronic states (14 atoms): 18 s on 8 vCPUs (AMD EPYC).", "HSE06-D3(BJ) single point of a molecule in our DFT code, with a search for lower electronic states (14 atoms): 64 s on 8 vCPUs (Intel Xeon).", "ωB97M-V single point of a molecule in our DFT code, with a search for lower electronic states (14 atoms): 95 s on 8 vCPUs (AMD EPYC).", "HSE06-D3(BJ) single point in our DFT code, with a search for lower electronic states (168 atoms): 19 s on one H200.", "ωB97M-V single point in our DFT code, with a search for lower electronic states (168 atoms): 32 s on one H200.", "rev-vdW-DF2 single points on 4 structures in our DFT code, with a search for lower electronic states (208 atoms): 209 s on 16 vCPUs (AMD EPYC).", "RPBE single points on 4 structures in our DFT code, with a search for lower electronic states (208 atoms): 477 s on 16 vCPUs (Intel Xeon).", "HSE06-D3(BJ) single points on 4 structures in our DFT code, with a search for lower electronic states (208 atoms): 70 s on one H100.", "ωB97M-V single points on 4 structures in our DFT code, with a search for lower electronic states (208 atoms): 177 s on one H100.", "r²SCAN+rVV10 single points on 4 structures in our DFT code, with a search for lower electronic states (208 atoms): 1,803 s on 16 vCPUs (Intel Xeon).", "r²SCAN+rVV10 force constants by finite differences in our DFT code, 6 runs (40 to 208 atoms): 376 to 3,294 s each on 16 vCPUs (AMD EPYC, Intel Xeon, Intel Xeon 6975P-C).", "r²SCAN+rVV10 force constants by finite differences in our DFT code (14 atoms): 710 s on 8 vCPUs (Intel Xeon)."]}